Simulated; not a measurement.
{"step": "Al(CH3CH(CH2)CH3)2* + TiCpCl3* → Al(CH3CH(CH2)CH3)2Cl* + TiCpCl2*", "abbreviations": {"CH3CH(CH2)CH3": "isobutyl, C4H9", "Cp": "cyclopentadienyl, C5H5"}, "face": "γ-TiAl(110)", "about": "Part of a network of reactions for the thermal atomic layer deposition of TiAl on itself. The slab was cut from the crystal at rev-vdW-DF2's lattice (a = 2.808, c = 4.064 Å), and is 8.4 Å thick, with its lowest 57% of atoms held and Al outermost. Its indices are those of the usual four-atom cell, whose a is √2 times that one. In rev-vdW-DF2 it had the lowest surface energy, by only 1 to 3%, of 8 endings of 5 low-index faces that aren't polar, each in its smallest cell, at chemical potentials midway between those of the film's equilibria with its two neighbouring solids. In rev-vdW-DF2's tests of this slab with Cl, CO and an adatom, a finer k-mesh than the energies' moved an energy of adsorption by up to 0.02 eV (1.3%), a wider cell (where the site was the same) by 0.02 eV (1.4%), and more held layers by 0.09 eV (6.0%), where the percentages are of those energies' mean size. The film is taken to be this form of the crystal, though it may grow in another, or be amorphous. The clean slab has no moment in rev-vdW-DF2, but r²SCAN+rVV10 has a magnetic state that is 5 meV an atom lower, which isn't used.", "method": "Plane-wave PAW DFT in our DFT code. rev-vdW-DF2 made the structures and vibrations, from starts that learned potentials proposed, and r²SCAN+rVV10, optB88-vdW and RPBE are single points on those structures. optB88-vdW is close kin to rev-vdW-DF2, so their agreement shows little, and RPBE has no dispersion, so it binds large fragments too weakly. A star marks what is adsorbed. Each fragment is alone in its cell on a clean face, where a film that grows is crowded and rough. Energies are electronic, with no zero-point energy unless they say so. The slab is Al64Ti48, with its lowest 64 atoms held, in a cell of 1.83 nm² by 27.5 Å, with a dipole correction. Its k-mesh is 2×2 shifted for structures and 2×2 shifted for energies, which are extrapolated from a Gaussian smearing of 0.2 eV. Each energy had a search for lower electronic states. rev-vdW-DF2's also tested for a magnet, and the other methods have spin only where it found one. Wavenumbers are with the slab held still, so by the reduced mass the stretch of a bond to one of its atoms is too low, by up to about half where that atom is much the lighter. Reactants and products are each at their lowest found, and apart, from runs that aren't among those timed here. For a metal complex that any cycle doses, a whole silane, H2, O2, O3 and N2O, that is only among the forms in which it lands from the gas. Atoms count as bonded within 1.22 times the sum of their covalent radii plus 0.1 Å, and hollows of different stacking aren't told apart.", "search": "The learned potential PET-MAD began 36 scans and 80 guesses with the bonds half made, and refined the lowest, which it also tried at 24 other places. Another learned potential climbed from 32 copies of the lowest tops. DFT tried 3 of the lowest paths, and a lower one may exist. Moves between sites and conformers are taken to be faster than the step. One calculator jumped between all these structures, which is the likely cause of any warning on its trajectory's energy.", "known_errors": ["Against 15 barriers of small molecules on Ru, Rh, Ir and NiAl, derived from measurements (three are those of functionals that match molecular beams, one of them RPBE), the mean absolute error was 0.41 eV (46% of the mean size) in rev-vdW-DF2, 0.50 (55%) in r²SCAN+rVV10, 0.35 (39%) in optB88-vdW and 0.16 (18%) in RPBE. On average rev-vdW-DF2 put the 7 from the gas 0.56 eV (77%) too low, the 5 splittings on the surface 0.29 eV (31%) too low and the 3 recombinations 0.28 eV (22%) too high. In rev-vdW-DF2, 29 differences between them of over 0.2 eV (0.87 on average) were 58% off, and 86% had the right sign. So rev-vdW-DF2 missed our pass mark (0.2 eV and 25%, with differences under 50% off and 85% right in sign). RPBE met it. Trends between faces are barely tested. No measured case had a halogen, a precursor or a large ligand, or was on Mo or a silicide.", "In all 26 whole reactions that were checked against tabulated enthalpies (of metal halides, carbonyls and RuO₄), all four methods put the way from the gaseous precursor to the film too far uphill, by a mean 1.6 to 1.9 eV a molecule (47% to 57% of the mean size). Their spread doesn't show this error, and how it's shared among the steps is unknown.", "A random 162 steps were searched again on PET-MAD alone, about three times as hard and from another seed. In rev-vdW-DF2 its top was over 0.1 eV lower (about 14% of a typical barrier) in 24, and that much higher in 11. Only 10 of the lower ones were converged saddles that lead to the products, and those were at most 0.5 eV lower.", "As a test of the program alone, VASP made r²SCAN+rVV10 single points on the same structures for 1099 steps of smaller fragments without spin. Its barriers differed from our DFT code's by a mean 0.004 eV (0.6% of their mean size), and by at most 0.03."], "outcome": "On the lowest proposed path DFT couldn't converge this step's saddle, so the barrier is only an estimate, which may be too high or too low. The top is no stationary point: DFT relaxed it with its reacting coordinates held where PET-MAD's path was highest, and with springs on any other bond within the adsorbate that was about to part. ", "reaction_energy_eV": {"rev-vdW-DF2": -1.01, "r²SCAN+rVV10": -1.11, "optB88-vdW": -0.92, "RPBE": -0.44, "range": "0.67 eV, 77% of their mean size (0.19 eV without RPBE)", "signs": "agree"}, "in_rev-vdW-DF2": {"apart": {"Al(CH3CH(CH2)CH3)2*": "Al to 3 Al and 1 Ti; C to 1 Al", "TiCpCl3*": "Cl to 1 Al (×2)", "Al(CH3CH(CH2)CH3)2Cl*": "Al to 3 Al and 1 Ti; C to 1 Al; Cl to 1 Al", "TiCpCl2*": "Ti to 4 Al and 1 Ti; Cl to 1 Al (×2)"}, "at_the_top": {"bonds_to_the_slab_Å": {"Al1–Al(s)": [2.63, 2.88, 3.02], "Al1–Ti(s)": [2.78], "C2–Al(s)": [2.37], "Ti28–Al(s)": [3.12], "Cl40–Al(s)": [2.35], "Cl41–Al(s)": [2.44]}, "own_bonds_Å": {"Al1–C2": 2.12, "C2–C5": 1.55, "C5–C7": 1.53, "C5–C11": 1.53, "Al1–C15": 2.01, "C15–C18": 1.54, "C18–C20": 1.53, "C18–C24": 1.53, "Ti28–C29": 2.36, "Ti28–C31": 2.38, "C29–C31": 1.42, "Ti28–C33": 2.37, "C31–C33": 1.42, "Ti28–C35": 2.34, "C33–C35": 1.42, "Ti28–C37": 2.35, "C29–C37": 1.42, "C35–C37": 1.43, "Ti28–Cl39": 2.27, "Ti28–Cl40": 2.44, "Ti28–Cl41": 2.62}, "bader_charge_e": -1.24, "bader_charges_e": {"Al1": 1.26, "C2": -0.82, "C5": 0.09, "C7": 0.02, "C11": 0.01, "C15": -0.66, "C18": 0.09, "C20": 0.02, "C24": 0.03, "Ti28": 1.61, "C29": -0.14, "C31": -0.12, "C33": -0.12, "C35": -0.14, "C37": -0.15, "Cl39": -0.6, "Cl40": -0.79, "Cl41": -0.8}, "work_function_eV": {"clean": 4.27, "with_it": 4.19}, "d_band_centre_of_the_bonded_atoms_when_clean_eV": 1.13, "moment_of_the_cell_μB": 0.66, "largest_move_of_a_slab_atom_Å": 0.16, "wavenumbers_cm-1": "26 30 34 40 49 53 56 58 61 65 78 95 100 107 114 118 121 129 142 151 158 168 195 214 221 227 235 244 247 264 266 290 296 307 333 344 368 376 386 394 419 519 552 586 589 597 649 777 793 808 808 815 826 830 882 896 897 904 920 928 936 943 988 990 1005 1012 1047 1053 1056 1060 1128 1139 1140 1154 1172 1179 1207 1250 1296 1301 1302 1308 1344 1344 1356 1359 1362 1363 1368 1385 1418 1422 1432 1433 1433 1437 1445 1448 1450 1455 2764 2860 2883 2887 2903 2905 2922 2923 2929 2946 2962 2980 2982 2989 2990 2991 3008 3012 3107 3116 3143 3150 3161"}}, "notes": ["TiCpCl3* is taken as it lands from the gas, with no full bond from its Ti to the slab. A form with one may be much lower, and may be the one in which it lands on another face.", "Whatever has over nine atoms other than H is in a wider cell than the rest. Each energy is taken against its own cell's clean slab."], "doubts": ["Some of these results are doubtful; see the notes after them."], "notes_on_the_results": {"doubts": ["TiCpCl3* has a moment, but r²SCAN+rVV10 would make the whole slab a magnet. So that method ran without spin, and its energy includes rev-vdW-DF2's change with spin, of -0.10 eV.", "TiCpCl3* has a moment in RPBE that differs from rev-vdW-DF2's by over 2 μB, so that energy may include the slab's own magnetism.", "TiCpCl2* has a moment, but r²SCAN+rVV10 would make the whole slab a magnet. So that method ran without spin, and its energy includes rev-vdW-DF2's change with spin, of -0.02 eV.", "TiCpCl2* has a moment in RPBE that differs from rev-vdW-DF2's by over 2 μB, so that energy may include the slab's own magnetism.", "The top has a moment, but r²SCAN+rVV10 would make the whole slab a magnet. So that method ran without spin, and its energy includes rev-vdW-DF2's change with spin, of -0.05 eV.", "The top has a moment in RPBE that differs from rev-vdW-DF2's by over 2 μB, so that energy may include the slab's own magnetism."]}, "run_times": ["a search for a fragment's poses with the learned potential PET-MAD (139 atoms): 1,847 s on 16 vCPUs (Intel Xeon).", "a search for a step's saddles with the learned potential PET-MAD (153 atoms): 6,311 s on 16 vCPUs (AMD EPYC).", "rev-vdW-DF2 search for a saddle and its ends in our DFT code, with the learned potential PET-MAD choosing the steps, 2 runs (153 atoms): 761 to 11,055 s each on 16 vCPUs (AMD EPYC).", "rev-vdW-DF2 relaxation of a slab in our DFT code (112 atoms): 58 s on 16 vCPUs (AMD EPYC).", "rev-vdW-DF2 single point on a slab in our DFT code, with a search for lower electronic states, 4 runs (112 to 153 atoms): 32 to 1,008 s each on 16 vCPUs (AMD EPYC, Intel Xeon).", "r²SCAN+rVV10 single point on a slab in our DFT code, with a search for lower electronic states, 2 runs (112 to 153 atoms): 96 to 194 s each on 16 vCPUs (AMD EPYC).", "optB88-vdW single point on a slab in our DFT code, with a search for lower electronic states, 2 runs (112 to 153 atoms): 53 to 979 s each on 16 vCPUs (AMD EPYC, Intel Xeon).", "RPBE single point on a slab in our DFT code, with a search for lower electronic states, 2 runs (112 to 153 atoms): 35 to 3,615 s each on 16 vCPUs (AMD EPYC, Intel Xeon).", "searches for saddles and their ends with a learned potential, and not DFT (153 atoms): 30 s on one shared H100.", "rev-vdW-DF2 force constants of an adsorbate by finite differences in our DFT code, 7 runs (153 atoms): 1,561 to 5,714 s each on 16 vCPUs (AMD EPYC, Intel Xeon)."]}